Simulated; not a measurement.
{"formula": "Hf2NbRu5B2", "space_group": "P4/mbm", "property": "plasma frequency and Fermi velocity", "method": {"name": "r²SCAN", "program": "The DFT code and BoltzTraP2 26.3.1", "known_error": "In our tests on 28 metals, its plasma frequencies missed the measured ones by 13% in the median and were mostly too high, most of all in the magnets Fe and FeSn, at 1.7 and 2.6 times the measured."}, "notes": ["BoltzTraP2 interpolated the bands from 210 irreducible k-points. The sums over the Fermi surface are at 300 K, without spin–orbit coupling. The plasma frequency is Drude's, unscreened. All electrons are taken to have one mean free path λ, which isn't calculated. Correlations that make electrons heavier are left out."], "values": {"plasma_frequency_eV": 2.76, "rms_fermi_velocity_1e5_m_per_s": 3.68, "resistivity_times_mean_free_path_1e-16_ohm_m2": 25.4, "lowest_plasma_frequency_eV": 2.61, "highest_plasma_frequency_eV": 3.05, "resistivity_times_mean_free_path_along_best_axis_1e-16_ohm_m2": 18.5, "resistivity_times_mean_free_path_along_worst_axis_1e-16_ohm_m2": 31.3}, "structure": {"cell": {"a": 9.407, "c": 3.087}, "sites": [["Hf", "4g", 0.1756, 0.6756, 0], ["Nb", "2a", 0, 0, 0], ["Ru", "2c", 0, 0.5, 0.5], ["Ru", "8j", 0.0706, 0.2178, 0.5], ["B", "4g", 0.3788, 0.8788, 0]], "relaxed_in": "r²SCAN", "starting_structure": "a calculated one from the Alexandria database"}, "ground_state": {"method": "r²SCAN", "program": "dft", "energy_above_hull_meV_per_atom": 0, "magnetic_order": "none"}, "notes_on_the_results": {"notes": ["The plasma frequency is 2.61 eV in the ab plane and 3.05 along c, with a root mean square of 2.76. On their own k-mesh, these sums have 0.30 states per eV and atom at the Fermi level.", "The resistivity times λ is 31.3 × 10⁻¹⁶ Ω m² in the ab plane and 18.5 along c, with a harmonic mean of 25.4."]}, "run_times": {"this_property": ["r²SCAN single point with band energies, 5 runs (20 atoms, 162 k-points): from 11 s (bands at 96 k-points) to 44 s (bands at 320 k-points) on 16 vCPUs, summing to 2.3 min.", "BoltzTraP2, band interpolation and Boltzmann transport, 3 runs (20 atoms): from 3 s (9 bands, 42 irreducible k-points) to 4 s (9 bands, 210 irreducible k-points) on 4 vCPUs (AMD EPYC), summing to 10 s.", "Together these used 37 vCPU-minutes."]}}